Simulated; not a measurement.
{"formula": "Sr2MgGe2O7", "space_group": "P-42_1m", "property": "point defect", "of": {"defect": "N on O's site", "site": ["O", "2c", 0, 0.5, 0.817]}, "method": {"name": "r²SCAN supercell at one k-point, searched from several starting structures in PBEsol, corrected for its size, and set against HSE06's band edges", "program": "VASP 6.6.1, with our DFT code for the band edges and the permittivity, and pydefect 0.10.1 for the correction", "known_error": "Twenty-four acceptors' levels were 0.26 eV from measured ones on average, and mostly too deep; formation energies were 0.5 eV off for Schottky and Frenkel pairs, nearly all in halides, and a like calculation of neutral oxygen vacancies was 0.8 eV off."}, "notes": ["The remaining notes are on the crystal's structure and ground state.", "The gap in r²SCAN is typically 20 to 30% too narrow, by our tests."], "caution": "Some of these results are doubtful; see the notes after them.", "structure": {"cell": {"a": 8.175, "c": 5.318}, "sites": [["Sr", "4e", 0.1652, 0.6652, 0.4917], ["Mg", "2a", 0, 0, 0], ["Ge", "4e", 0.3572, 0.8572, 0.0505], ["O", "2c", 0, 0.5, 0.817], ["O", "4e", 0.3615, 0.8615, 0.7261], ["O", "8f", 0.0816, 0.1783, 0.7949]], "relaxed_in": "r²SCAN", "starting_structure": "a calculated one from the Materials Project"}, "values": {"host_band_gap_eV": 5.49, "stable_charges": null, "transition_levels": [{"charges": "+3/+2", "above_valence_band_eV": 0.04, "below_conduction_band_eV": 5.45}, {"charges": "+2/+1", "above_valence_band_eV": null, "below_conduction_band_eV": null}, {"charges": "+1/0", "above_valence_band_eV": null, "below_conduction_band_eV": null}, {"charges": "0/-1", "above_valence_band_eV": 2.41, "below_conduction_band_eV": 3.08}], "formation_energy_with_fermi_level_at_valence_band_top_eV": {"+3": 0.49, "+2": 0.53, "+1": null, "0": 2.96, "-1": 5.37}, "formation_energy_with_fermi_level_in_mid_gap_eV": 2.62, "growth_for_these_energies": {"favours_the_defect": "most", "chemical_potentials_from_elements_at_0_K_eV": {"N": -1.03, "O": -3.09}, "in_equilibrium_with": ["elemental Ge", "N₂ gas at 1000 K and 1 bar", "solid MgO from the Materials Project", "solid Sr₂GeO₄ from the Materials Project"]}, "unpaired_electrons": {"+3": 0, "+2": 1, "+1": 0, "0": 1, "-1": 0}, "capture_of_a_carrier": {"charge_before": 0, "captures": "electron", "zero_phonon_line_eV": 3.08, "relaxation_energy_eV": 1.15, "mean_phonon_energy_meV": 59, "huang_rhys_factor": 19.4, "classical_barrier_to_nonradiative_capture_eV": 0.82, "emission_peak_if_radiative_eV": 1.94, "emission_width_at_300_K_eV": 0.68}}, "ground_state": {"method": "r²SCAN", "program": "our DFT code", "energy_above_hull_meV_per_atom": 0, "magnetic_order": "none"}, "notes_on_the_results": {"notes": ["Charges from +3 to −1 were calculated, in a supercell of 48 atoms whose images lie 9.8 Å apart. There, at one mean-value k-point, away from Γ, VASP relaxed 20 defect structures with PBEsol, and then, with r²SCAN, the best at each charge that the defect held. A relaxation stops, often at its first step in the second functional, once it is predicted to gain under 4 meV more in the first or 8 meV in the second, and that gain is counted. One that runs out of steps may have up to 50 meV left. The size correction (after Kumagai and Oba) uses a static permittivity of 7.1 to 9.6 by axis. Of three sites it is on the one that is lowest at a charge of −1, by 0.68 and 0.82 eV in PBEsol. Its other charges were started only there, and on another site its levels may differ.", "Aligned by the mean electrostatic potential, HSE06's valence-band top lies 0.80 eV below r²SCAN's, and its conduction-band bottom 0.30 eV above r²SCAN's, whose gap is 4.39 eV with the supercell's settings. Unless it is said below, a deep level stays put while those edges move, so its depth changes by that edge's shift.", "At a charge of −1, it has 2 Ge at 1.77 Å and 2 Sr at 2.51 Å, where O had 2 Ge at 1.79 Å and 2 Sr at 2.58 Å. At a charge of 0, with one unpaired electron and 70% of the atoms' spin on one N, it has 2 Ge at 1.84 Å and 2 Sr at 2.61 Å, where O had 2 Ge at 1.79 Å and 2 Sr at 2.58 Å. At a charge of +2, with one unpaired electron and 85% of the atoms' spin on one N and one O, it has 1 O at 1.33 Å, 2 Ge at 1.89 to 1.98 Å and 1 Sr at 2.77 Å, where O had 2 Ge at 1.79 Å and 2 Sr at 2.58 Å (of which 1 Sr is now 3.18 Å away), and lies 0.6 Å off the site, and one O atom has moved 1.4 Å towards the defect's site. At a charge of +3, it has 1 O at 1.25 Å and 1 Ge at 1.96 Å, where O had 2 Ge at 1.79 Å and 2 Sr at 2.58 Å (of which 2 Sr are now 3.05 to 3.33 Å away and 1 Ge is now 2.02 Å away), and lies 0.7 Å off the site, and one O atom has moved 1.5 Å towards the defect's site.", "At a charge of 0 the defect can capture an electron from the conduction-band bottom, which frees 3.08 eV. The atoms then move, by 2.2 amu^½ Å in mass-weighted distance, and give 1.15 eV to phonons, so the emission peaks at 1.94 eV. Of that relaxation, 0.49 eV is the correction for the cell's size, mostly for the ions' polarisation beyond it. The motion and its forces are only those within the cell. By the forces that set off that motion, the phonons' mean energy is 59 meV, and so the Huang–Rhys factor is 19. That makes the band 0.61 eV wide at half its height in the cold, and 0.68 eV at 300 K. The two states' parabolas cross 0.82 eV up, which is the classical barrier to capture without light. Any error in HSE06's gap passes into these energies. Stiff modes rule the phonons' mean energy, so the Huang–Rhys factor is a lower bound. The electron is taken from its band's edge, though by this method it first traps itself in this crystal, by perhaps 0.29 eV, which would lower the zero-phonon line by as much. In our tests in GaN, this method's emission peaks were 0.15 to 0.9 eV too low.", "At a charge of −1 at least one starting structure didn't settle, or rearranged the whole cell, and is left out. That near the valence-band top, and at so high a charge, (+3/+2) may not lie in the gap at all, given the error of the correction for the cell's size.", "The closed shell at a charge of +1 came out unstable beside a stable open one, from whose structure it wasn't started. So a lower form or spin of it may have been missed, and its energy and levels aren't settled.", "These numbers aren't settled, and are only for information. The charges that came out stable are +3, +2, 0 and −1. With the Fermi level at the valence-band top, the formation energy came out at 1.98 eV at a charge of +1. Counted from the valence-band top, the runs put the level (+2/0) at 1.21 eV.", "N₂ and O₂ are taken as no richer than at 1000 K and 1 bar, and all else is at 0 K. With the Fermi level less than 0.13 eV below the conduction-band bottom its energy is below zero, so it would form until it had pushed the Fermi level back.", "The size correction reaches 2.4 eV, so the energy at a charge of +3 is less sure. The level (+3/+2) lies inside r²SCAN's own valence band, and would leave the gap if it moved with that edge to HSE06's. By this method, the last hole at a charge of +3 is bound hardly more deeply, if at all, than one that traps itself in the perfect crystal, which gains 1.09 eV with its self-interaction avoided. So it may belong or pass to the host, and that charge may not be stable. Its structure at a charge of +1 isn't described here, and may differ by bonds that are broken or made. Only the nearest neighbours are listed, so longer bonds may be left out. HSE06 often makes so wide a gap too narrow, by a few tenths of an eV or, in the widest, by over 2 eV, so levels may lie further from one edge or both than is given, and one just inside the true gap may be missed. The edges' error also passes into the formation energies of charged states, and of those with a shallow or localised carrier."]}, "run_times": {"this_property": ["Our DFT code, r²SCAN single point (24 atoms, 24 k-points): 16 s on 4 vCPUs (AMD EPYC).", "Our DFT code, HSE06 single point with band energies (24 atoms, 16 k-points, bands at 2 k-points): 69 s on 16 vCPUs (AMD EPYC).", "Our DFT code, r²SCAN single point with band energies (24 atoms, 54 k-points, bands at 4 k-points): 33 s on 4 vCPUs (AMD EPYC).", "Our DFT code, r²SCAN DFPT Γ-point phonons, permittivity and Born charges with their ground state (24 atoms, 24 k-points, further k-points of its own for the field's response): 78 s on 16 vCPUs (AMD EPYC).", "pydefect, finite-size charge corrections, 23 runs: 2 to 3 s each on 4 vCPUs (AMD EPYC), summing to 58 s.", "Its runs, timed or not, include those on the perfect crystal, and any on an element, but not those behind its hull of competing phases."]}}